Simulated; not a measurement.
{"property": "binding energies and charge levels of a defect pair", "host": "zinc-blende ZnTe", "formula": "ZnTe", "space_group": "F-43m", "defect": "a vacancy of Zn next to an interstitial H", "symbol": "v_Zn–H_i", "method": "The defects' values and the gaps are calculated by DFT, and not measured. The main ones are the hybrid HSE06's, with r²SCAN's beside them where those were obtained. The program is the DFT code (and for some runs version 0.2.0), a plane-wave PAW code, at 420 eV, with one mean-value k-point in each supercell. In every functional the cell is held at r²SCAN's lattice, and the host's sites and the distances between them are r²SCAN's. At each charge r²SCAN relaxed many starts in the small cell (sites, bonds made or broken, spins and random moves), and the best of those in the main cell. HSE06 then relaxed the best few at the charges that might be stable, with further starts where a carrier might settle on one atom. Charged cells have Kumagai and Oba's correction (Phys. Rev. B 89, 195205), by our own code, with the static permittivity. Band edges are the perfect crystal's in the same functional, a hybrid's from a coarse mesh plus r²SCAN's change to a fine one, and they aren't shifted to the measured gap. As a check of the size, r²SCAN's lowest structures were relaxed again in the large cell. There is no spin–orbit coupling, dispersion term or vibrational energy. Each run's spin is collinear and fixed. Open shells with no net spin were tried only on dangling bonds in a covalent crystal, or where some moments had turned over by themselves. Holes on separate anions were mostly tried only with parallel spins, so their net spin is undecided.", "known_error": "Against 60 measured levels of pairs, most of them in Si and none a deep one in an oxide, this method's HSE06 missed by 0.09 eV on average and by at most 0.42, so close levels or spins may be in the wrong order, and 14 of the 60 came out metastable or at or beyond a band's edge. Against 18 measured binding energies HSE06 missed by 0.21 eV on average and by at most 0.74, nearly always binding too strongly. Other functionals' values weren't checked against measurements. Levels in wide-gap oxides and nitrides are probably less sure, since they move with the share of exact exchange. The large cell moved about 95% of r²SCAN's levels and bindings by 0.09 eV or less, though it tends to move a layered host's further. Searching 61 defects again, with three times the random moves, found a lower state in HSE06 for 5 of them, by 0.2 to 0.5 eV, and at 7 of 183 stable charges.", "definitions": "The two parts are nearest neighbours of their kinds of site, and an interstitial lies beside its partner or on an atom beside it. A binding energy is the separate parts' energy less the pair's, so it's positive where they attract. At a fixed charge the parts share it in the cheapest way that their counted states allow, which may leave a hole (h⁺) or an electron (e⁻) to the crystal. At a given Fermi level each has its own stable charge, and electrons come and go at that level. A neutral defect is the lowest of its neutral state and its charged ones with their carriers given to the crystal, at the band's edge or self-trapped. Each charge has the lowest sites, shape and spin that were found for it, so a level may join states on unlike sites. Levels are thermodynamic. Stable charges, structures and unlabelled values are HSE06's. A level at or just beyond an edge is of a localised state, and may lie inside the real gap, above all where HSE06's is too narrow. Another functional's values are for the same charges, from its own valence band, and may lie outside its own gap. They're left out where no such state was obtained in it, or its lowest isn't counted. A state isn't counted if a carrier has over 30% of its weight spread on the far half of the atoms, so shallow, hydrogen-like levels are missing, and such a donor or acceptor shows as charged across the gap. Nor is one in which the host breaks down at an extreme charge, by joining its anions with more holes than the parts bring or by further atoms leaving their sites, though most that have a milder charge's shape do count, as do most pairs with v_O at +2. Such states weren't searched in full. A state's energy is its cell's less the perfect cell's, with its electrons exchanged at the valence band's top and no reservoir for its atoms. Its nearest atoms are in Å from its middle. An atom's moment is the spin in its share of the cell, which can be a neighbour's dangling bond's. A small v is a vacancy.", "notes_with_values_in_HSE06_unless_they_name_another_method": ["Some of these results are doubtful; see the notes after them."], "band_gap_eV": {"HSE06": 2.24, "r2SCAN": 1.79}, "binding_energies": {"at_fixed_charge": [{"reaction": "v_Zn(-1) + H_i(+1) → v_Zn–H_i(0)", "binding_eV": {"HSE06": 1.19}}, {"reaction": "v_Zn(-2) + H_i(+1) → v_Zn–H_i(-1)", "binding_eV": {"HSE06": 1.48, "r2SCAN": 1.39, "r2SCAN_in_the_large_cell": 1.39}}, {"reaction": "v_Zn(-2) + H_i(-1) → v_Zn–H_i(-3)", "binding_eV": {"HSE06": -0.65, "r2SCAN": -0.62, "r2SCAN_in_the_large_cell": -0.63}}], "by_fermi_level_in_HSE06": [{"fermi_level": "the valence band's top", "reaction": "v_Zn(0) + H_i(+1) + e⁻ → v_Zn–H_i(0)", "binding_eV": {"HSE06": 0.9}}, {"fermi_level": "mid-gap", "reaction": "v_Zn(-2) + H_i(+1) → v_Zn–H_i(-1)", "binding_eV": {"HSE06": 1.48}}, {"fermi_level": "the conduction band's bottom", "reaction": "v_Zn(-2) + H_i(-1) → v_Zn–H_i(-3)", "binding_eV": {"HSE06": -0.65}}], "between_neutral_defects_in_HSE06": {"binding_eV": {"HSE06": 2.5}, "with_their_carriers_in_the_crystal": []}}, "stable_charges_in_HSE06": [0, -1, -3], "charge_transition_levels": [{"transition": "(0/-1)", "above_valence_band_eV": {"HSE06": 0.16}, "below_conduction_band_in_HSE06_eV": 2.07}, {"transition": "(-1/-3)", "above_valence_band_eV": {"HSE06": 2.21, "r2SCAN": 1.83, "r2SCAN_in_the_large_cell": 1.83}, "below_conduction_band_in_HSE06_eV": 0.03}], "levels_of_metastable_charges_between": [{"transition": "(-2/-3)", "above_valence_band_eV": {"HSE06": 0.85, "r2SCAN": 1.16}, "below_conduction_band_in_HSE06_eV": 1.38}], "parts_alone": {"v_Zn": {"stable_charges_in_HSE06": [0, -1, -2], "charge_transition_levels": [{"transition": "(0/-1)", "above_valence_band_eV": {"HSE06": 0.29, "r2SCAN": 0.15, "r2SCAN_in_the_large_cell": 0.13}, "below_conduction_band_in_HSE06_eV": 1.95}, {"transition": "(-1/-2)", "above_valence_band_eV": {"HSE06": 0.46, "r2SCAN": 0.34, "r2SCAN_in_the_large_cell": 0.33}, "below_conduction_band_in_HSE06_eV": 1.78}]}, "H_i": {"stable_charges_in_HSE06": [1, -1], "charge_transition_levels": [{"transition": "(+1/-1)", "above_valence_band_eV": {"HSE06": 1.14, "r2SCAN": 0.82, "r2SCAN_in_the_large_cell": 0.82}, "below_conduction_band_in_HSE06_eV": 1.1}], "levels_of_metastable_charges_between": [{"transition": "(+1/0)", "above_valence_band_eV": {"HSE06": 1.6, "r2SCAN": 1.22, "r2SCAN_in_the_large_cell": 1.22}, "below_conduction_band_in_HSE06_eV": 0.64}, {"transition": "(0/-1)", "above_valence_band_eV": {"HSE06": 0.68, "r2SCAN": 0.42, "r2SCAN_in_the_large_cell": 0.42}, "below_conduction_band_in_HSE06_eV": 1.55}]}}, "states": [{"method": "HSE06", "charge": 1, "stable_for_fermi_levels_eV": null, "net_spin_μB": 0, "structure": "One H lies between the sites, with 1 Te at 1.67 Å. A 4-fold site of Zn is empty, 1.30 Å from the H. Of the host's other atoms, these have drawn together: Te–Te from 4.32 to 2.80 Å. Of the host's other atoms, these have drawn apart: Zn–Te from 2.65 to 3.85 Å and Zn–Te from 2.65 to 3.85 Å.", "energy_eV": {"HSE06": 3305.829}, "of_which_Kumagai_Oba_correction_eV": 0.062}, {"method": "HSE06", "charge": 0, "stable_for_fermi_levels_eV": [0.01, 0.16], "net_spin_μB": 1, "structure": "One H lies between the sites, with 1 Te at 1.67 Å. A 4-fold site of Zn is empty, 1.23 Å from the H. Its largest moments, in μB, are 0.20 on Te and 0.19 on Te.", "energy_eV": {"HSE06": 3305.838}, "of_which_Kumagai_Oba_correction_eV": 0, "nearest_atoms": ["H 0.34 0.39 0.34", "Te 1.33 1.29 1.33", "Te -1.74 1.02 -1.73", "Te 1.08 -1.86 -1.74", "Te -1.75 -1.86 1.09", "Zn 2.78 2.75 -0.41", "Zn -0.42 2.75 2.78", "Zn 2.78 -0.48 2.77"], "next_state_found": {"method": "HSE06", "higher_by_eV": {"HSE06": 0.09}, "net_spin_μB": 1, "structure": "One H lies between the sites, with 1 Te at 1.66 Å. A 4-fold site of Zn is empty, 1.25 Å from the H. Its largest moments, in μB, are 0.47 on Te."}}, {"method": "HSE06", "charge": -1, "stable_for_fermi_levels_eV": [0.16, 2.21], "net_spin_μB": 0, "structure": "One H lies between the sites, with 1 Te at 1.67 Å. A 4-fold site of Zn is empty, 1.21 Å from the H.", "energy_eV": {"HSE06": 3306.003}, "of_which_Kumagai_Oba_correction_eV": 0.138, "nearest_atoms": ["H -0.35 -0.35 0.35", "Te -1.31 -1.31 1.31", "Te -1.07 1.75 -1.76", "Te 1.76 -1.08 -1.76", "Te 1.77 1.77 1.09", "Zn -2.76 0.44 2.76", "Zn -2.76 -2.77 -0.44", "Zn 0.44 -2.76 2.76"]}, {"method": "HSE06", "charge": -2, "stable_for_fermi_levels_eV": null, "net_spin_μB": 1, "structure": "One H lies between the sites, with 2 Zn at 1.65 to 1.79 Å. One Zn lies between the sites, with 1 H at 1.65 Å, 3 Te at 2.61 to 2.64 Å and 1 Zn at 2.86 Å. A 4-fold site of Zn is empty, 2.70 Å from the H and 1.05 Å from the Zn. A 4-fold site of Zn is empty, 2.65 Å from the H and 3.56 Å from the Zn. The two empty sites are 4.32 Å apart. Those two atoms are 1.65 Å apart. Its largest moments, in μB, are 0.65 on Te.", "energy_eV": {"HSE06": 3309.564}, "of_which_Kumagai_Oba_correction_eV": 0.475}, {"method": "HSE06", "charge": -3, "stable_for_fermi_levels_eV": [2.21, 2.24], "net_spin_μB": 0, "structure": "One H lies between the sites, with 2 Zn at 1.71 Å. A 4-fold site of Zn is empty, 2.73 Å from the H. Of the host's other atoms, these have drawn together: Zn–Zn from 4.32 to 2.89 Å.", "energy_eV": {"HSE06": 3310.417}, "of_which_Kumagai_Oba_correction_eV": 1.027, "nearest_atoms": ["H 0.79 -0.79 0.79", "Zn 1.69 0.35 1.69", "Zn 1.69 -1.69 -0.35", "Te 0.55 -0.55 -2.36", "Te 0.55 2.36 0.55", "Te -2.24 2.21 -2.21", "Te -2.22 -0.67 0.67", "Zn -0.92 -2.26 2.26", "Te 0.66 -0.79 3.86", "Te 0.66 -3.86 0.80", "Te 3.94 -0.72 0.72"]}], "search": {"charges_tried": [-5, -4, -3, -2, -1, 0, 1, 2, 3], "r2SCAN_relaxations_in_the_small_cell": 615, "r2SCAN_relaxations_in_the_main_cell": 49, "HSE06_relaxations": 13}, "host_crystal": {"lattice": "relaxed in r²SCAN", "primitive_cell_Å": ["3.0569 -3.0569 0.0000", "-3.0569 0.0000 -3.0569", "3.0569 3.0569 0.0000"], "atoms_Å": ["Zn 0.0000 0.0000 0.0000", "Te 1.5284 -1.5284 -1.5284"], "static_permittivity_in_r2SCAN_xx_yy_zz": [10.5, 10.5, 10.5], "supercells": {"small": {"atoms": 64, "nearest_image_Å": 12.2}, "main": {"atoms": 216, "nearest_image_Å": 18.3, "matrix": [[-3, -6, -3], [-3, 0, 3], [-3, 0, -3]], "k_point": [0.23, -0.23, -0.25]}, "large": {"atoms": 384, "nearest_image_Å": 24.5}}}, "notes_on_the_results": {"notes_with_values_in_HSE06_unless_they_name_another_method": ["v_Zn–H_i(-3) was, in r²SCAN, 0.15 eV lower with its parts further apart, which isn't counted.", "v_Zn(0) has another spin within 0.1 eV, so its spin is undecided."]}, "run_times": ["search of many r²SCAN relaxations, four at a time, in the small cell, 14 runs (63 to 65 atoms): 1,703 to 5,631 s each on 16 vCPUs (AMD EPYC).", "r²SCAN relaxation, in the main cell, 50 runs: 6 to 32 s each on one H100.", "HSE06 band edges, in the primitive cell (2 atoms): 12 s on 32 vCPUs (AMD EPYC).", "r²SCAN band edges, in the primitive cell, 2 runs (2 atoms): 6 to 27 s each on 32 vCPUs (AMD EPYC).", "HSE06 relaxation, in the main cell, 14 runs: 19 to 122 s each on one H100.", "r²SCAN relaxation, in the large cell, 5 runs: 12 to 36 s each on one H100."]}